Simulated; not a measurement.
{"formula": "MgHf2Au2", "space_group": "P4/mbm", "property": "Mössbauer parameters", "of": {"nucleus": "197Au"}, "method": {"name": "r²SCAN", "program": "dft", "known_error": "Those of linear gold(I) were 11 to 38% too small, and those of square-planar gold(III) up to 1.9 mm/s off, most of all where the measured one is near zero."}, "notes": ["Spin–orbit coupling is left out, which can move the gradients at and beside Hf and Au. In our tests it moved some heavy elements' by next to nothing, and Bi's in Bi₂Se₃ by over half.", "The line was fitted to shifts from −1.47 to +2.45 mm/s, so one outside that range may be further off."], "structure": {"cell": {"a": 7.511, "c": 3.551}, "sites": [["Mg", "2a", 0, 0, 0], ["Hf", "4h", 0.1683, 0.6683, 0.5], ["Au", "4g", 0.3673, 0.8673, 0]], "relaxed_in": "r²SCAN", "starting_structure": "a calculated one from the Alexandria database"}, "values": {"sites": {"Au": {"isomer_shift_mm_per_s": null, "quadrupole_splitting_mm_per_s": 1.79, "Vzz_1e21_V_per_m2": 15.8, "asymmetry": 0.65, "Vzz_axis": "along c"}}}, "ground_state": {"method": "r²SCAN", "program": "dft", "energy_above_hull_meV_per_atom": 59, "magnetic_order": "none"}, "notes_on_the_results": {"notes": ["The parameters are for atoms at rest. Velocities are for the γ ray of 77.3 keV. The splitting has the sign of eQVzz, for the ground level's tabulated quadrupole moment Q of +547 mb (Stone, IAEA, INDC(NDS)-0833, 2021).", "At Au the isomer shift comes out as +6.56 mm/s.", "By Löwdin's projections in the DFT code, Au's d orbitals hold 9.48 electrons, and dxy + dx²−y² − (dxz + dyz)/2 − dz² is −0.01, with z along the axis of Vzz. These counts move charge from anions to cations, so they compare only between sites with like neighbours, and to about 0.03 electron. A positive imbalance makes Vzz more positive, but uneven p orbitals, which aren't counted, often outweigh it.", "The isomer shift is against a source in Pt, from the density at the nucleus by a straight line that is fitted to the measured shifts of 12 sites. It misses those by nearly a fifth of their range, so the shift isn't given as a value."]}, "run_times": {"this_property": ["r²SCAN single point with electric field gradients (10 atoms, 1,920 k-points): 2.9 min on 4 vCPUs (Intel Xeon).", "r²SCAN single point with electric field gradients on a coarser k-mesh as a check (10 atoms, 864 k-points): 60 s on 4 vCPUs (Intel Xeon).", "r²SCAN single point (10 atoms, 448 k-points): 67 s on 4 vCPUs (Intel Xeon).", "Together these used 20 vCPU-minutes."]}}